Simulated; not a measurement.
{"series": "Crystals of Nb with 4 ligands bound by 1 O, 1 ligand bound by 2 O", "what_changes": "the ligands, or the crystal's form", "about": "These values are gathered from the members' own records, and the series may have further members that aren't given here. A pair of members is compared in the methods that have both. The methods disagree on it if two put it in opposite orders, each by more than any stated margin, and it's otherwise too close to tell if one is within that margin. Signs are counted likewise. A percentage is null where the mean size is within the margin. Agreement between methods doesn't show that they're right.", "quantities": [{"quantity": "the static energy of sublimation, in kJ/mol", "methods_and_checks": ["Plane-wave PAW DFT in VASP 6.6.1, at 520 eV, without spin–orbit coupling. rev-vdW-DF2 relaxed the crystal, with its cell and in its starting symmetry unless a mode at Γ proved clearly unstable, and the free molecule. r²SCAN-D4, r²SCAN+rVV10 and, in all but the dearest crystals, PBE0-D4 are single points on those structures. The compound is taken to stay this crystal and to evaporate whole: melting, other crystal forms, the loss of a ligand and decomposition weren't calculated, so a value doesn't show that it can be sublimed. In a check against measurements, rev-vdW-DF2 met our marks for enthalpies and temperatures, but missed our mark for changes between like compounds. They're mostly halides, carbonyls, cyclopentadienyls and β-diketonates, with no amide or alkoxide. Some vibrations, single points and gases' shapes were redone after its first scores. On 69 measured crystals the enthalpy's mean error was 13% in rev-vdW-DF2, 13% in r²SCAN-D4, 19% in r²SCAN+rVV10 and 11% in PBE0-D4, with biases of +8%, +3%, +17% and +3%. Part of that is the measurements', as two of one compound differ by 13% on average, in the 39 that have several. In rev-vdW-DF2 the change between 92 like pairs was off by 14 kJ/mol (81% of its mean size), with the right sign in 40 of the 53 changes of 10 kJ/mol or more. On 29, the kelvins at which a measured pressure is reached were off by 8%, 12%, 8% and 12%, in that order of methods, and the pressures by a mean 1.0, 1.6, 1.0 and 1.7 powers of ten. For the 16 metal-organics, hypothetical packings included, log10 of the calculated pressure over the measured one averaged +1.2, +1.9, +0.1 and +2.4, and 9 M(acac)3's entropies of sublimation were 12 to 20% too high, which r²SCAN+rVV10's high enthalpies offset. Hypothetical packings were off by 24% in 25 enthalpies and 15% in 6 temperatures, in rev-vdW-DF2. The worst temperature, ZrBr4's, was off by -44%."], "members": [{"member": "Nb(acac)(OMe)4 (acac is CC(=O)C=C(C)[O-]; OMe is C[O-]) in Pbca, hypothetical, packed as its analogue in COD 7702500", "rev-vdW-DF2": 124.7, "r²SCAN-D4": 117.0, "r²SCAN+rVV10": 135.7, "PBE0-D4": 107.8}, {"member": "Nb(acac)(OEt)4 (acac is CC(=O)C=C(C)[O-]; OEt is CC[O-]) in P2_1/c, hypothetical, packed as its analogue in COD 7204695", "rev-vdW-DF2": 131.0, "r²SCAN-D4": 119.5, "r²SCAN+rVV10": 137.9, "PBE0-D4": 110.3}], "agreement": {"margin": 2.0, "all methods": {"on_each_member's_sign": {"agree": 2, "disagree": 0}, "on_each_pair's_order": {"agree": 1, "disagree": 0}}, "r²SCAN-D4 against rev-vdW-DF2": {"on_each_member's_sign": {"agree": 2, "disagree": 0}, "on_each_pair's_order": {"agree": 1, "disagree": 0}, "mean_difference": -9.6, "mean_absolute_difference_as_percent_of_the_mean_size": 7.5, "mean_absolute_difference_in_changes_between_members_as_percent_of_their_mean_size": 60.3}, "r²SCAN+rVV10 against rev-vdW-DF2": {"on_each_member's_sign": {"agree": 2, "disagree": 0}, "on_each_pair's_order": {"agree": 1, "disagree": 0}, "mean_difference": 8.95, "mean_absolute_difference_as_percent_of_the_mean_size": 7.0, "mean_absolute_difference_in_changes_between_members_as_percent_of_their_mean_size": 65.1}, "PBE0-D4 against rev-vdW-DF2": {"on_each_member's_sign": {"agree": 2, "disagree": 0}, "on_each_pair's_order": {"agree": 1, "disagree": 0}, "mean_difference": -18.8, "mean_absolute_difference_as_percent_of_the_mean_size": 14.7, "mean_absolute_difference_in_changes_between_members_as_percent_of_their_mean_size": 60.3}}}]}